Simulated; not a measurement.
{"formula": "Cs2SO4", "space_group": "Pnma", "property": "point defect", "of": {"defect": "Cd on Cs's site", "site": ["Cs", "4c", 0.3264, 0.25, 0.9086]}, "method": {"name": "HSE06 supercell at one k-point, with the atoms held where r²SCAN left them after a search in PBEsol, and corrected for its size", "program": "VASP 6.6.1, with our DFT code for the band gap and the permittivities, and pydefect 0.10.1 for the correction"}, "notes": ["Only the nearest neighbours are listed, so longer bonds may be left out.", "The remaining notes are on the crystal's structure and ground state.", "The gap in r²SCAN is typically 20 to 30% too narrow, by our tests."], "caution": "Some of these results are doubtful; see the notes after them.", "structure": {"cell": {"a": 8.279, "b": 6.259, "c": 10.962}, "sites": [["Cs", "4c", 0.0121, 0.25, 0.1982], ["Cs", "4c", 0.3264, 0.25, 0.9086], ["S", "4c", 0.2587, 0.25, 0.5828], ["O", "4c", 0.2026, 0.25, 0.4536], ["O", "4c", 0.4376, 0.25, 0.5881], ["O", "8d", 0.1949, 0.056, 0.6448]], "relaxed_in": "r²SCAN", "starting_structure": "a measured one from the Crystallography Open Database"}, "values": {"host_band_gap_eV": 7.02, "stable_charges": [1, -1], "transition_levels": [{"charges": "+1/-1", "above_valence_band_eV": 3.4, "below_conduction_band_eV": 3.62}]}, "ground_state": {"method": "r²SCAN", "program": "our DFT code", "energy_above_hull_meV_per_atom": 0, "magnetic_order": "none"}, "notes_on_the_results": {"notes": ["Charges from +1 to −3 were calculated, in a supercell of 56 atoms whose images lie 10.4 Å apart. There, at one mean-value k-point, away from Γ, VASP relaxed 23 defect structures with PBEsol, and then, with r²SCAN, the best at each charge that the defect held. A relaxation stops, often at its first step in the second functional, once it is predicted to gain under 4 meV more in the first or 8 meV in the second, and that gain is counted. One that runs out of steps may have up to 50 meV left. The size correction (after Kumagai and Oba) uses a static permittivity of 6.4 to 7.0 by axis. Of two sites it is on the one that is lowest at a charge of +1, by 0.13 eV in PBEsol. Its other charges were started only there, and on another site its levels may differ.", "VASP then ran HSE06 on four of the defect's structures and on the perfect cell, with the atoms held. Those are the states that were stable in r²SCAN or might become so, and the hybrid hasn't tested any other charge. The valence-band top is the perfect cell's highest level, moved by r²SCAN's step from its k-point to the true top, and the gap of 7.0 eV is HSE06's by our DFT code.", "As the Fermi level rises through the gap, the defect's charge goes from +1 to −1. (+1/−1) lies 3.40 eV above the valence-band top and 3.62 eV below the conduction-band bottom. It takes more than one electron at once (negative U), and there the charge 0 lies 0.19 eV higher.", "Counting from the valence-band top, the study from r²SCAN's energies, in the same gap, has (+1/−1) at 3.36 eV.", "At a charge of +1, it has 7 O at 2.15 to 3.78 Å and 3 S at 2.99 to 3.36 Å, where Cs had 11 O at 3.18 to 3.63 Å and 4 S at 3.58 to 3.73 Å (of which 1 S is now 4.49 Å away and 4 O are now 3.61 to 4.08 Å away), and lies 0.9 Å off the site, and 2 O atoms have moved 2.0 to 2.1 Å towards the defect's site. At a charge of −1, it has 11 O at 3.29 to 3.80 Å, 4 S at 3.69 to 3.89 Å and 3 Cs at 3.87 to 3.95 Å, where Cs had 11 O at 3.18 to 3.63 Å, 4 S at 3.58 to 3.73 Å and 1 Cs at 4.10 Å.", "HSE06 often makes so wide a gap too narrow, by a few tenths of an eV or, in the widest, by over 2 eV, so levels may lie further from one edge or both than is given, and one just inside the true gap may be missed.", "The remaining notes are on the crystal's structure and ground state.", "Learned potentials relaxed some other structures of this formula and put them higher, and DFT didn't calculate them, so one may still be lower."], "on_the_method": {"known_error": "Twenty donors' levels were 0.13 eV from measured ones on average, but the eight deeper than 0.1 eV were 0.3 off and the worst 1.2."}}, "run_times": {"this_property": ["Our DFT code, r²SCAN single point (28 atoms, 24 k-points): 21 s on 4 vCPUs (Intel Xeon).", "Our DFT code, HSE06 single point with band energies (28 atoms, 12 k-points, bands at 1 k-point): 99 s on 16 vCPUs (Intel Xeon).", "Our DFT code, r²SCAN single point with band energies (28 atoms, 54 k-points, bands at 4 k-points): 9 s on 16 vCPUs (AMD EPYC).", "Our DFT code, r²SCAN DFPT Γ-point phonons, permittivity and Born charges with their ground state (28 atoms, 24 k-points, further k-points of its own for the field's response): 76 s on 16 vCPUs (AMD EPYC).", "pydefect, finite-size charge corrections, 26 runs: 1 to 3 s each on 4 vCPUs, summing to 67 s.", "Its runs, timed or not, include those on the perfect crystal, and the semilocal search for the defect's structures."]}}